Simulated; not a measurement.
{"material": "P4₂/nmc HfO₂(101) on Fm-3m Pt(111), which rearranged", "what": "A dielectric film's permittivity, and the inverse capacitance of its ideal interface, calculated in r²SCAN+rVV10", "check_against_measurements": "The interface capacitance from this method failed its check against measurements, so it is only an ideal, abrupt interface's and shouldn't be taken for a real device's. On six measured capacitors it did worse than guessing, being about 60 m²/F too low for two of amorphous Al₂O₃, for which sapphire stood in, and from 7 too low to 9 too high for the others. The permittivities were far better than guessing, but also missed the bars that were set beforehand: the static one through a few crystals with soft modes, and the electronic one narrowly.", "cell": {"method": "Both lattices are from r²SCAN+rVV10 in VASP, and the electrode is strained to fit the film. This is the pair's smallest fit, whose faces needn't be those that would grow. The learned potential PET-MAD, with D3's dispersion, relaxed 32 placings and chose the endings and how the two lie. r²SCAN+rVV10 in our DFT code then relaxed the stack to 0.01 eV/Å, within any symmetry that it nearly had, and with the electrode's last 3 Å held where that potential left it. The DFT runs have no spin. It wasn't searched for unstable modes, and nothing tests whether the two would react.", "film": {"bulk_lattice_lengths_A": [3.564, 3.564, 5.152], "atoms": 96, "thickness_between_outer_atoms_A": 22.3, "plane_at_the_interface_before_relaxing": "4 O"}, "electrode": {"bulk_lattice_lengths_A": [3.935, 3.935, 3.935], "atoms": 35, "thickness_between_outer_atoms_A": 9.5, "plane_at_the_interface_before_relaxing": "7 Pt", "strain_in_the_plane": "−1.7% and −3.2%"}, "shortest_distance_across": "2.10 Å, from the electrode's Pt to the film's O"}, "warnings": ["Some of these results are doubtful; see the notes after them."], "definitions": "The permittivity is along the film's normal. For a film of thickness t, 1/C per area is t/(ε ε₀) plus this one interface's inverse capacitance, and a capacitor's other interface adds its own. t counts from where the film would begin if all its atoms had the density of its middle, and each Å by which that plane is moved into the film adds 11.29/ε m²/F. A negative value only means that the film acts thinner than t. The added oxide thickness is the same quantity in Å of SiO₂. The electrode's imperfect screening is included. A small part of that, the Fermi level's rise within its bands, was worked out from its levels outside the program. Here t counts from 1.46 Å above the electrode's highest atom. Our DFT code's own output counts t from the input's dielectric_boundary, midway between the two sides, and lacks that small part, so it prints another value.", "with_relaxed_ions": {"method": "r²SCAN+rVV10, on 4×4 k-points with 0.15 eV of Gaussian smearing. A charged sheet over the film draws in 3×10¹² electrons per cm², and the values come from a straight line through the potential's change in the film. The ions relax in its field, at 0 K, with the film free along its normal and in shear but clamped in its plane. Constant forces cancel those that the first relaxation left.", "program": "Our DFT code (PAW, 500 eV)", "known_error": "The permittivity was a median of 4% from measurements at room temperature, on 39 crystals, but four of the five measured above 30 came out 18 to 110% too high. The inverse capacitance failed its check, and in trials on about 40 stacks a thicker film, a tighter relaxation or an electrode's finer k-mesh moved it by up to 0.8 m²/F, but for one that then fell into another structure.", "warnings": ["Some of these results are doubtful; see the notes after them."], "why_null": "The film is too thin or uneven for one permittivity, which varies by 9% in its middle.", "errors_from_the_lines_bend_and_any_leak_alone": {"permittivity": 7.0, "inverse_capacitance_m2_per_F": 0.2}, "static_permittivity": null, "inverse_interface_capacitance_m2_per_F": 0.6, "added_oxide_thickness_A": 0.2, "notes_on_the_results": {"warnings": ["The gate stack's results may be inaccurate because the permittivity varies by 9.0% near the middle of the film. Use a thicker film of one material.", "So high a permittivity rests on a soft mode, and is very sensitive to the lattice and the temperature."]}}, "with_frozen_ions": {"method": "r²SCAN+rVV10, on 4×4 k-points with 0.15 eV of Gaussian smearing. A charged sheet over the film draws in 3×10¹² electrons per cm², and the values come from a straight line through the potential's change in the film. The ions are frozen.", "program": "Our DFT code (PAW, 500 eV)", "known_error": "The permittivity was 5% too high on average, against 36 measured crystals. This inverse capacitance wasn't compared with measurements. A k-mesh twice as fine moved it by up to 0.3 m²/F on ten electrodes. VASP repeated it within 0.5 on five of the six stacks that had a value in both codes.", "errors_from_the_lines_bend_and_any_leak_alone": {"permittivity": 0.002, "inverse_capacitance_m2_per_F": 0.01}, "electronic_permittivity": 4.77, "inverse_interface_capacitance_m2_per_F": 0.2, "added_oxide_thickness_A": 0.1}, "bulk_crystal": {"method": "The dielectric response of the film's bulk crystal in r²SCAN+rVV10, along the film's normal, at 0 K and in a fixed cell", "program": "our DFT code", "known_error": "Against measurements, the electronic value was 5% too high on average (41 crystals). The static one was a median of 5% off (43), but up to 60% too high where a mode is soft, and over three times too high in rutile.", "warnings": ["Some of these results are doubtful; see the notes after them."], "pressure_at_this_lattice_GPa": 1.3, "static_permittivity": 66.3, "electronic_permittivity": 4.78, "notes_on_the_results": {"warnings": ["The static dielectric tensor may be off by 0.2% because a polar mode is soft. Rerun with .accuracy('high') and without any SCF tolerance, then compare the two tensors."]}}, "structure": {"about": "As relaxed above. The first 96 atoms are the film's.", "cell_in_the_plane_A": [[-7.128, 0.0], [-3.564, -6.265]], "symbols": "O O Hf Hf O O O O Hf Hf O O O O Hf Hf O O O O Hf Hf O O O O Hf Hf O O O O Hf Hf O O O O Hf Hf O O O O Hf Hf O O O O Hf Hf O O O O Hf Hf O O O O Hf Hf O O O O Hf Hf O O O O Hf Hf O O O O Hf Hf O O O O Hf Hf O O O O Hf Hf O O Pt Pt Pt Pt Pt Pt Pt Pt Pt Pt Pt Pt Pt Pt Pt Pt Pt Pt Pt Pt Pt Pt Pt Pt Pt Pt Pt Pt Pt Pt Pt Pt Pt Pt Pt", "positions_A": "-5.39 -2.62 39.88; -7.17 -6.06 39.69; -7.17 -3.78 38.96; -5.39 -0.74 39.06; -5.39 -4.67 38.38; -7.17 -1.91 38.14; -5.39 -0.53 36.99; -7.17 -4.03 36.74; -7.17 -1.76 36.10; -5.39 -4.92 36.15; -5.39 -2.63 35.52; -7.17 -6.14 35.25; -5.39 -4.73 34.06; -7.17 -2.01 33.77; -7.17 -5.99 33.18; -5.39 -2.87 33.18; -5.39 -0.58 32.59; -7.17 -4.13 32.30; -5.39 -2.70 31.13; -7.18 -6.26 30.83; -7.17 -3.97 30.24; -5.39 -0.84 30.24; -5.39 -4.82 29.66; -7.17 -2.11 29.35; -5.39 -0.68 28.18; -7.17 -4.24 27.88; -7.17 -1.96 27.30; -5.39 -5.09 27.29; -5.39 -2.79 26.69; -7.18 -0.10 26.41; -5.39 -4.93 25.24; -7.19 -2.22 24.94; -7.17 -6.21 24.36; -5.39 -3.06 24.36; -5.39 -0.81 23.81; -7.17 -4.35 23.47; -5.41 -2.90 22.27; -7.11 -0.20 21.99; -7.15 -4.18 21.42; -5.39 -1.07 21.43; -5.39 -5.11 21.09; -7.26 -2.30 20.51; -5.39 -0.95 19.40; -7.00 -4.45 19.06; -7.11 -2.23 18.50; -5.36 -5.30 18.14; -5.29 -2.98 17.76; -7.05 -0.38 17.56; -1.83 -2.62 39.88; -3.61 -6.06 39.69; -3.61 -3.78 38.96; -1.83 -0.74 39.06; -8.96 -4.67 38.38; -3.61 -1.91 38.14; -1.83 -0.53 36.99; -3.61 -4.03 36.74; -3.61 -1.76 36.10; -8.95 -4.92 36.15; -1.83 -2.63 35.52; -3.61 -6.14 35.25; -8.96 -4.73 34.07; -3.61 -2.01 33.77; -3.61 -5.99 33.18; -1.83 -2.87 33.18; -1.83 -0.57 32.59; -3.61 -4.13 32.30; -1.83 -2.70 31.12; -3.61 -6.26 30.83; -3.61 -3.97 30.24; -1.83 -0.84 30.24; -8.96 -4.82 29.65; -3.61 -2.12 29.36; -1.83 -0.68 28.18; -3.62 -4.24 27.88; -3.61 -1.96 27.30; -8.96 -5.08 27.29; -1.83 -2.81 26.73; -3.61 -0.10 26.41; -8.96 -4.92 25.23; -3.59 -2.22 24.93; -3.61 -6.20 24.36; -1.83 -3.07 24.33; -1.82 -0.76 23.71; -3.62 -4.34 23.46; -1.83 -2.91 22.29; -3.66 -0.21 22.01; -3.61 -4.21 21.40; -1.83 -1.00 21.37; -8.93 -4.98 20.69; -3.55 -2.33 20.51; -1.92 -0.76 19.26; -3.74 -4.58 19.11; -3.57 -2.07 18.51; -8.94 -5.26 18.55; -1.83 -3.11 18.16; -3.86 -0.20 17.56; -5.49 -3.41 6.00; -0.91 -0.13 8.38; -5.39 -5.39 10.71; -6.40 -4.46 13.05; -7.88 -6.24 15.51; -4.98 -0.72 6.00; -3.97 -3.71 8.38; -4.90 -2.70 10.76; -5.91 -1.77 13.18; -7.41 -3.56 15.48; -2.95 -2.51 6.00; -9.06 -5.50 8.38; -2.86 -4.50 10.77; -3.87 -3.56 13.11; -5.36 -5.34 15.47; -6.00 -6.09 6.00; -8.55 -2.81 8.38; -2.36 -1.80 10.71; -3.33 -0.89 13.09; -4.88 -2.70 15.54; -7.53 -1.62 6.00; -6.51 -4.60 8.38; -7.45 -3.59 10.70; -8.44 -2.70 13.04; -2.80 -4.43 15.53; -3.46 -5.20 6.00; -6.00 -1.92 8.38; -6.91 -0.93 10.74; -4.35 -6.26 13.07; -2.29 -1.79 15.45; -8.04 -4.30 6.00; -3.46 -1.02 8.38; -7.95 -6.27 10.75; -8.92 -5.38 13.16; -6.90 -0.83 15.51"}, "notes_on_the_results": {"warnings": ["The electrode's bonds have changed by 0.17 Å rms since it was joined, so it may no longer have the named structure."]}, "run_times": ["structure search with the learned potential PET-MAD and D3 (131 atoms): 272 s on 16 vCPUs (AMD EPYC).", "r²SCAN+rVV10 relaxation of the stack in our DFT code (131 atoms): 924 s on 16 vCPUs (AMD EPYC).", "r²SCAN+rVV10 gating of the stack with frozen ions in our DFT code (131 atoms): 597 s on 32 vCPUs (AMD EPYC).", "r²SCAN+rVV10 gating of the stack with relaxed ions in our DFT code (131 atoms): 7,750 s on 60 vCPUs (Intel Xeon).", "r²SCAN+rVV10 dielectric response of the bulk crystal in our DFT code (6 atoms): 34 s on 16 vCPUs (AMD EPYC)."]}